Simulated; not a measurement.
{"formula": "Rb2Mo(IO3)6", "space_group": "R-3", "property": "altermagnetism and spin splitting", "method": {"name": "r²SCAN", "program": "dft", "known_error": "Its classing of a given order agreed with a second analysis for all 137 antiferromagnets in our tests, so it is as sure as the calculated order and structure."}, "notes": ["In the calculated order, spins are opposed in all of the Mo–Mo pairs at 7.67 Å and in none at 10.15 Å. The real crystal's pattern can be another.", "The values leave out spin–orbit coupling.", "The remaining notes are on the crystal's structure and ground state.", "r²SCAN can choose the wrong magnetic order, or give one to a crystal that really has none."], "caution": "The crystal's structure or ground state is in some doubt; see the notes after the results.", "structure": {"cell": {"a": 11.508, "c": 11.505}, "sites": [["Rb", "6c", 0, 0, 0.3329], ["Mo", "3a", 0, 0, 0], ["I", "18f", 0.0182, 0.4063, 0.7772], ["O", "18f", 0.0467, 0.5739, 0.3599], ["O", "18f", 0.0663, 0.5413, 0.122], ["O", "18f", 0.074, 0.1612, 0.1048]], "relaxed_in": "r²SCAN", "starting_structure": "a measured one from the Crystallography Open Database"}, "values": {"is_altermagnet": false, "largest_spin_moment_within_a_sphere_μB": 1.01}, "ground_state": {"method": "r²SCAN", "program": "dft", "energy_above_hull_meV_per_atom": 57, "magnetic_order": "antiferromagnetic"}, "notes_on_the_results": {"notes": ["It isn't an altermagnet, since a translation takes one spin's atoms to the other's, which makes the two spins' bands the same at every k-point. None of the orders that were searched is one.", "The remaining notes are on the crystal's structure and ground state.", "Without a U, the gap in r²SCAN of a compound with moments on an open d shell can be several times too narrow."]}}